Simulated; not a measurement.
{"subject": "Diffusion of one Ga adatom on Nb(100)", "series": ["Adatoms on Nb(100), in which the adatom changes", "Ga adatoms on metals' bcc (100) faces, in which the substrate's metal changes"], "substrate": "The cell has Nb₉₆ and one adatom, in 13.17 × 13.17 Å at 90°, and is 23.7 Å high. It was cut from the bcc crystal (a = 3.294 Å in r²SCAN+rVV10), and its lowest 32 atoms are held. The clean slab was relaxed in each semilocal method, also from one random shake, which found nothing lower by over 0.02 eV. No other reconstruction was tried, whatever the real face does.", "method": {"r²SCAN+rVV10": "Plane-wave PAW in the DFT code, with a cutoff of 450 eV (the middle of a smooth one), 3 × 3 k-points centred on Γ, Gaussian smearing of 0.15 eV extrapolated to zero, and a dipole correction. Sites and saddles were run without spin, unless a test of each found a lower magnetic state. Each site and saddle is converged to 0.03 eV/Å on DFT's own forces, and each saddle's DFT curvature along its path is negative or nearly zero, unless a doubt says otherwise. Forces had an SCF tolerance of 1e-6 eV an atom, which is looser than the default. Each energy had the default, and the program's search for lower electronic states.", "PBEsol": "Converged in the same way at its own lattice constant (-0.7%), with a cutoff of 420 eV. Its points began at r²SCAN+rVV10's, and it had no search of its own for other sites or paths.", "RPBE": "Converged in the same way at its own lattice constant (+1.1%), with a cutoff of 420 eV. Its points began at r²SCAN+rVV10's, and it had no search of its own for other sites or paths.", "search": "The learned potential PET-MAD-S v1.6.0, corrected to this case's 19 r²SCAN+rVV10 points, proposed the structures. From 5 unlike places it found 1 site and traced 1 path between sites, and 2 exchanges with one surface atom, of which DFT followed the lowest if it came within about 0.6 eV of the hops. Every energy here is DFT's, but which sites a saddle joins, and the stability of each point in other directions, rest on that corrected potential.", "left_out": "The energies have no zero-point or thermal part, and no spin–orbit coupling. The cell is neutral, and the surface has no defects but those named."}, "known_errors": ["Against 87 measured barriers on flat faces, mostly of metals, r²SCAN+rVV10's median error is 26% (0.08 eV), more often too high than too low, which misses our mark of 20%. Between cases that share an adatom or a substrate and differ by over 0.1 eV, it has the right order in 169 of 186 pairs, with a mean error of 47% of the mean difference. The measurements have errors too, and those of different laboratories sometimes differ severalfold. On the 67 that all three have, the median errors are 25% in r²SCAN+rVV10, 26% in PBEsol and 19% in RPBE.", "Against 26 measured adsorption energies of metal atoms, nearly all on metals, r²SCAN+rVV10's median error is 26% (0.53 eV; always guessing the measured median gives 15%), and it binds too strongly in 21. That misses our mark of 10%.", "A harder search from other starts, begun on another potential, was made for 24 random cases of this sort. It changed none of 31 barriers by over 0.03 eV, and 2 more had a value in only one of the searches. Rearranged structures are only met by chance, and it met one over 0.1 eV below the usual search's lowest in 1 of those cases. In one its lowest site was 1.6 eV (20%) higher.", "In 15 random cases on flat metals, two more layers with a finer k-mesh and more vacuum changed barriers by a mean of 0.01 eV (2% of their mean size) and at most 0.03 eV, and adsorption energies by a mean of 0.04 eV (1% or less of their mean size) and at most 0.14 eV. In 1 case the larger cell gave no barrier. In one more the two cells' lowest sites were unlike structures, 2.8 eV apart.", "In 11 random cases on flat metals, a wider cell changed barriers by a mean of 0.01 eV (3% of their mean size) and at most 0.07 eV, and adsorption energies by a mean of 0.04 eV (1% of their mean size) and at most 0.11 eV. In one more the two cells' lowest sites were unlike structures, 1.1 eV apart."], "meanings": "An adsorption energy is from the clean slab and the free atom, and is negative where the atom binds. A barrier for hopping is the highest saddle on the lowest route that was found from the adatom's lowest site to a copy of it, less that site's energy. A structure counts as rearranged, and not as a site, if an atom of the slab has left its place, or if the adatom lies over 2 Å below where it would touch the slab from above (by covalent radii). In an exchange the adatom takes a surface atom's place, and that atom becomes the adatom. Its barrier also counts from the lowest site.", "energies_eV": {"barrier for hopping, in the easiest direction": {"r²SCAN+rVV10": 1.242, "PBEsol": 1.167, "RPBE": 1.03}, "barrier for exchange with a surface atom": {"r²SCAN+rVV10": 1.448, "PBEsol": 1.364, "RPBE": 1.327}, "adsorption energy": {"r²SCAN+rVV10": -4.333, "PBEsol": -4.32, "RPBE": -3.414}, "energy after an exchange, from the adatom's lowest site": {"r²SCAN+rVV10": 0.917}}, "agreement_between_methods": ["The barrier for hopping spans 0.212 eV among these 3 methods, or 18% of their mean size.", "The adsorption energy spans 0.919 eV among these 3 methods, or 23% of their mean size.", "Of the easiest hop and exchange, the easiest hop is lower in r²SCAN+rVV10, PBEsol and RPBE.", "They agree on the sign of each energy that more than one of them gives."], "rates_per_second": {"about": "At 25, 100, 250 and 400 °C, for crossing one copy of that saddle from the site that its barrier counts from, by transition-state theory with no tunnelling or recrossing. Every method takes r²SCAN+rVV10's prefactors, which treat the adatom alone, on a held slab, as a quantum harmonic oscillator. The prefactors haven't been checked against measurements, and an error of 0.1 eV in a barrier changes a rate 49-fold at 25 °C and 5.6-fold at 400 °C.", "hopping, in the easiest direction": {"prefactor": "4.9e12, 4.8e12, 4.8e12, 4.8e12 (from vibrations of 4.5, 4.5 and 4.8 THz at the site, and 4.0 and 5.2 THz across the saddle)", "r²SCAN+rVV10": "4.9e-9, 8.1e-5, 5.2e0, 2.4e3", "PBEsol": "9.1e-8, 8.3e-4, 2.7e1, 8.7e3", "RPBE": "1.9e-5, 5.9e-2, 5.7e2, 9.3e4", "fastest_over_slowest": "3.8e3, 7.3e2, 1.1e2, 39"}, "exchange with a surface atom": {"prefactor": "4.9e12, 4.8e12, 4.8e12, 4.8e12 (assumed to be that for hopping in the easiest direction, so these rates may be tenfold off or more)", "r²SCAN+rVV10": "1.6e-12, 1.3e-7, 5.4e-2, 6.9e1", "PBEsol": "4.3e-11, 1.8e-6, 3.5e-1, 2.9e2", "RPBE": "1.8e-10, 5.8e-6, 7.9e-1, 5.5e2", "fastest_over_slowest": "1.1e2, 43, 15, 8.1"}}, "routes_in_r²SCAN+rVV10": {"barrier for hopping, in the easiest direction": "Routes of this height span the whole plane. On the corrected potential one of them has 1 move, of 3.3 Å, and advances by (0.0, 3.3) Å.", "barrier for exchange with a surface atom": "On the corrected potential the Nb atom that is pushed out ends 4.7 Å from where the adatom was."}, "sites_and_saddles_in_r²SCAN+rVV10": {"lowest site": {"place": "a fourfold hollow", "nearest_neighbours_A": "4 Nb at 2.69, 1 Nb at 2.88", "height_over_the_clean_slab's_outermost_atom_A": 1.41, "most_displaced_atom_of_the_slab": "Nb, by 0.09 Å", "adatom's_Bader_charge_e": -0.79, "adatom's_Hirshfeld_moment_muB": 0.0, "change_in_the_work_function_eV": 0.25, "atoms_around_the_adatom_A": "Ga 0.00 0.00 0.00; Nb 1.66 -1.66 -1.32; Nb -1.66 -1.66 -1.32; Nb 1.66 1.66 -1.32; Nb -1.66 1.66 -1.32; Nb 0.00 0.00 -2.88"}, "saddle of the hop": {"energy_over_the_lowest_site_eV": 1.242, "place": "a bridge", "nearest_neighbours_A": "2 Nb at 2.58", "height_over_the_clean_slab's_outermost_atom_A": 1.61, "most_displaced_atom_of_the_slab": "Nb, by 0.44 Å", "adatom's_Bader_charge_e": -0.38, "adatom's_Hirshfeld_moment_muB": 0.0, "change_in_the_work_function_eV": 0.17, "adatom's_rough_share_of_the_motion_along_the_path": 0.93, "atoms_around_the_adatom_A": "Ga 0.00 0.00 0.00; Nb -0.01 -2.08 -1.53; Nb -0.01 2.08 -1.53; Nb 1.57 0.00 -2.97; Nb -1.59 0.00 -2.97; Nb 3.17 -1.66 -1.60; Nb 3.17 1.66 -1.60; Nb -3.19 1.66 -1.60; Nb -3.19 -1.66 -1.60"}, "saddle of the exchange": {"energy_over_the_lowest_site_eV": 1.448, "nearest_neighbours_A": "1 Nb at 2.61, 1 Nb at 2.66, 2 Nb at 2.78", "height_over_the_clean_slab's_outermost_atom_A": 0.81, "most_displaced_atom_of_the_slab": "Nb, by 1.64 Å, with its neighbours 1 Nb at 2.59, 1 Nb at 2.64, 1 Nb at 2.65, 1 Ga at 2.66, 1 Nb at 3.04 Å", "adatom's_Bader_charge_e": -0.71, "adatom's_Hirshfeld_moment_muB": 0.0, "change_in_the_work_function_eV": 0.17, "adatom's_rough_share_of_the_motion_along_the_path": 0.39, "atoms_around_the_adatom_A": "Ga 0.00 0.00 0.00; Nb 0.84 0.84 -2.33; Nb -1.88 -1.88 -0.02; Nb 2.54 -0.84 -0.74; Nb -0.84 2.54 -0.74; Nb -2.41 0.69 -2.07; Nb 0.69 -2.41 -2.08; Nb 2.35 2.35 -0.84; Nb -0.85 -0.85 -3.89"}, "end of the exchange": {"energy_over_the_lowest_site_eV": 0.917, "nearest_neighbours_A": "1 Nb at 2.75, 1 Nb at 2.77, 1 Nb at 2.79, 2 Nb at 2.80, 1 Nb at 3.12, 1 Nb at 3.17, 1 Nb at 3.18, 2 Nb at 3.25", "height_over_the_clean_slab's_outermost_atom_A": 0.06, "most_displaced_atom_of_the_slab": "Nb, by 2.83 Å, with its neighbours 2 Nb at 2.51, 1 Nb at 2.64, 1 Ga at 2.75, 1 Nb at 3.01 Å", "place": "in the place of the atom that it pushed out", "adatom's_Bader_charge_e": -0.65, "adatom's_Hirshfeld_moment_muB": 0.0, "change_in_the_work_function_eV": -0.04, "atoms_around_the_adatom_A": "Ga 0.00 0.00 0.00; Nb -1.66 -1.67 1.44; Nb -1.61 -1.62 -1.57; Nb 1.67 1.67 -1.48; Nb -1.61 1.70 -1.52; Nb 1.71 -1.62 -1.52; Nb 0.05 0.05 -3.12; Nb -3.17 -0.14 0.12; Nb -0.14 -3.18 0.12; Nb -0.02 3.25 -0.02; Nb 3.25 -0.02 -0.02"}}, "clean_surface": {"work_function_eV": {"r²SCAN+rVV10": 3.64, "PBEsol": 3.66, "RPBE": 3.39}, "top_layer's_d_band_centre_from_the_Fermi_level_eV": {"r²SCAN+rVV10": {"Nb": 0.66}}}, "free_atom": {"moment_muB": {"r²SCAN+rVV10": 1.0, "PBEsol": 1.0, "RPBE": 1.0}}, "run_times": ["r²SCAN+rVV10 relaxation of a bulk metal in the DFT code (1 atoms): 10 s on 8 vCPUs (AMD EPYC).", "r²SCAN+rVV10 relaxation of a clean slab (96 atoms): 1,505 s on 16 vCPUs (AMD EPYC).", "search for sites and paths on the learned potential PET-MAD-S v1.6.0 (97 atoms): 293 s on 8 vCPUs (AMD EPYC).", "r²SCAN+rVV10 single points that steer the search in the DFT code, 3 runs (97 atoms): 14 to 22 s each on one H100.", "search for sites and paths on the learned potential PET-MAD-S v1.6.0, corrected to the DFT points so far, 3 runs (97 atoms): 148 to 500 s each on 8 vCPUs (AMD EPYC, Intel Xeon).", "r²SCAN+rVV10 points that settle a minimum, and its search for lower states, in the DFT code, 2 runs (97 atoms): 84 to 87 s each on one H100.", "r²SCAN+rVV10 points that settle a saddle, and its search for lower states, in the DFT code, 2 runs (97 atoms): 91 to 99 s each on one H100.", "r²SCAN+rVV10 single point of a clean slab, with the search for lower states, in the DFT code (96 atoms): 2,869 s on 16 vCPUs (Intel Xeon).", "r²SCAN+rVV10 states of a free atom in the DFT code (1 atoms): 423 s on 8 vCPUs (Intel Xeon).", "r²SCAN+rVV10 single points for the adatom's vibrations in the DFT code, 2 runs (97 atoms): 27 to 39 s each on one H100.", "PBEsol relaxation of a bulk metal in the DFT code (1 atoms): 8 s on 8 vCPUs (AMD EPYC).", "PBEsol relaxation of a clean slab, 2 runs (96 atoms): 76 to 498 s each on 16 vCPUs (Intel Xeon).", "PBEsol single point of a clean slab, with the search for lower states, in the DFT code (96 atoms): 527 s on 16 vCPUs (Intel Xeon).", "PBEsol states of a free atom in the DFT code (1 atoms): 41 s on 8 vCPUs (AMD EPYC).", "PBEsol points that settle a minimum, and its search for lower states, in the DFT code (97 atoms): 30 s on one H100.", "PBEsol points that settle a saddle, and its search for lower states, in the DFT code, 2 runs (97 atoms): 42 to 50 s each on one H100.", "RPBE relaxation of a bulk metal in the DFT code (1 atoms): 8 s on 8 vCPUs (AMD EPYC).", "RPBE relaxation of a clean slab, 2 runs (96 atoms): 34 to 669 s each on 16 vCPUs (AMD EPYC).", "RPBE single point of a clean slab, with the search for lower states, in the DFT code (96 atoms): 440 s on 16 vCPUs (AMD EPYC).", "RPBE states of a free atom in the DFT code (1 atoms): 42 s on 8 vCPUs (AMD EPYC).", "RPBE points that settle a minimum, and its search for lower states, in the DFT code (97 atoms): 38 s on one H100.", "RPBE points that settle a saddle, and its search for lower states, in the DFT code, 2 runs (97 atoms): 42 to 80 s each on one H100."]}